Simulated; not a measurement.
{"formula": "Ca6Ag3Zn", "space_group": "P2_1/m", "property": "electric field gradients and quadrupole couplings", "method": {"name": "r²SCAN", "program": "dft", "known_error": "In our tests on 74 crystals, 83 quadrupole couplings of various elements lay typically 10% from the measured ones, and within 25% four times in five, though small ones can be far off."}, "notes": ["The gradients are for atoms at rest. Vzz is the tensor's principal value of largest size. A coupling is the size of eQVzz/h, for the isotope's tabulated quadrupole moment Q (Stone, IAEA, INDC(NDS)-0833, 2021). A site's number counts its element's sites in the structure's order."], "caution": "Some of these results are doubtful; see the notes after them.", "structure": {"cell": {"a": 11.284, "b": 4.284, "c": 13.521, "beta": 111.19}, "sites": [["Ca", "2e", 0.0189, 0.25, 0.3841], ["Ca", "2e", 0.0737, 0.25, 0.9043], ["Ca", "2e", 0.3998, 0.25, 0.5733], ["Ca", "2e", 0.6586, 0.25, 0.9], ["Ca", "2e", 0.6608, 0.25, 0.2053], ["Ca", "2e", 0.7491, 0.25, 0.6738], ["Ag", "2e", 0.1518, 0.25, 0.1574], ["Ag", "2e", 0.411, 0.25, 0.9698], ["Ag", "2e", 0.8035, 0.25, 0.4641], ["Zn", "2e", 0.4181, 0.25, 0.282]], "relaxed_in": "r²SCAN", "starting_structure": "a calculated one from the Alexandria database"}, "values": {"sites": {"Ca1": {"Vzz_1e21_V_per_m2": 0.42, "asymmetry": 0.16, "isotope": "43Ca", "quadrupole_coupling_size_MHz": 0.419, "highest_NQR_line_MHz": 0.09}, "Ca2": {"Vzz_1e21_V_per_m2": -0.92, "asymmetry": 0.77, "isotope": "43Ca", "quadrupole_coupling_size_MHz": 0.905, "highest_NQR_line_MHz": 0.182}, "Ca3": {"Vzz_1e21_V_per_m2": 1.68, "asymmetry": 0.11, "isotope": "43Ca", "quadrupole_coupling_size_MHz": 1.66, "highest_NQR_line_MHz": 0.355}, "Ca4": {"Vzz_1e21_V_per_m2": 1.14, "asymmetry": 0.32, "isotope": "43Ca", "quadrupole_coupling_size_MHz": 1.12, "highest_NQR_line_MHz": 0.238}, "Ca5": {"Vzz_1e21_V_per_m2": -1.51, "asymmetry": 0.04, "isotope": "43Ca", "quadrupole_coupling_size_MHz": 1.49, "highest_NQR_line_MHz": 0.319}, "Ca6": {"Vzz_1e21_V_per_m2": 1.34, "asymmetry": 0.14, "isotope": "43Ca", "quadrupole_coupling_size_MHz": 1.32, "highest_NQR_line_MHz": 0.282}, "Ag1": {"Vzz_1e21_V_per_m2": -5.8, "asymmetry": 0.31}, "Ag2": {"Vzz_1e21_V_per_m2": 6.86, "asymmetry": 0.78}, "Ag3": {"Vzz_1e21_V_per_m2": -3.87, "asymmetry": 0.48}, "Zn": {"Vzz_1e21_V_per_m2": 0.61, "asymmetry": 0.8, "Vzz_axis": "along b", "isotope": "67Zn", "quadrupole_coupling_size_MHz": 1.79, "highest_NQR_line_MHz": 0.488}}}, "ground_state": {"method": "r²SCAN", "program": "dft", "energy_above_hull_meV_per_atom": 72, "magnetic_order": "none"}, "notes_on_the_results": {"notes": ["At Zn, a coarser mesh of k-points changes the gradient by 11%.", "At Ca1, Ca2, Ca3, Ca4, Ca5, Ca6, Ag1, Ag2 and Ag3, a coarser mesh of k-points may change the gradient by up to a quarter, or by 0.04 × 10²¹ V/m² where it is small."]}, "run_times": {"this_property": ["r²SCAN single point with electric field gradients, 2 runs (20 atoms): 54 s (144 k-points) and 67 s (320 k-points) on 16 vCPUs (Intel Xeon)."]}}